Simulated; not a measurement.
{"formula": "Bi2O2(SeO4)", "space_group": "Ccce", "property": "point defect", "of": {"defect": "Sn on Bi's site"}, "method": {"name": "HSE06 supercell at one k-point, with the atoms held where r²SCAN left them after a search in PBEsol, and corrected for its size", "program": "VASP 6.6.1, with our DFT code for the band gap and the permittivities, and pydefect 0.10.1 for the correction"}, "notes": ["Charges from +1 to −1 were calculated, in a supercell of 72 atoms whose images lie 10.0 Å apart. There, at one mean-value k-point, away from Γ, VASP relaxed nine defect structures with PBEsol, and then, with r²SCAN, the best at each charge that the defect held. A relaxation stops, often at its first step in the second functional, once it is predicted to gain under 4 meV more in the first or 8 meV in the second, and that gain is counted. One that runs out of steps may have up to 50 meV left. The size correction (after Kumagai and Oba) uses a static permittivity of 23 to 63 by axis.", "Only the nearest neighbours are listed, so longer bonds may be left out.", "In such a compound of Bi, HSE06's gap may be too wide as well as too narrow, and the levels' depths err with it.", "The remaining notes are on the crystal's structure and ground state.", "With spin–orbit coupling a gap in r²SCAN is usually too narrow, so it needn't be nearer the real one than the gap without."], "values": {"host_band_gap_eV": 3.53, "stable_charges": [1, -1], "further_charges_may_be_stable": true, "transition_levels": [{"charges": "+1/-1", "above_valence_band_eV": 2.14, "below_conduction_band_eV": 1.39}]}, "structure": {"origin_choice": 2, "cell": {"a": 5.727, "b": 15.221, "c": 5.746}, "sites": [["Bi", "8f", 0, 0.5788, 0.25], ["Se", "4a", 0, 0.25, 0.25], ["O", "8h", 0.25, 0, 0.0116], ["O", "16i", 0.1569, 0.1803, 0.4063]], "relaxed_in": "r²SCAN", "starting_structure": "a guess, made by putting other elements into another crystal's structure, and relaxing or resizing it with learned potentials"}, "ground_state": {"method": "r²SCAN", "program": "our DFT code", "energy_above_hull_meV_per_atom": 9, "magnetic_order": "none"}, "notes_on_the_results": {"notes": ["VASP then ran HSE06 on three of the defect's structures and on the perfect cell, with the atoms held. Those are the states that were stable in r²SCAN or might become so, and the hybrid hasn't tested any other charge. The valence-band top is the perfect cell's highest level, moved by r²SCAN's step from its k-point to the true top, and the gap of 3.5 eV is HSE06's by our DFT code. These values leave out spin–orbit coupling, which narrows the ground state's gap by 0.48 eV.", "As the Fermi level rises through the gap, the defect's charge goes from +1 to −1. (+1/−1) lies 2.14 eV above the valence-band top and 1.39 eV below the conduction-band bottom. It takes more than one electron at once, but there the charge 0 lies 0.09 eV higher, so near that a negative U isn't shown.", "Counting from the valence-band top, the study from r²SCAN's energies, in the same gap, has (+1/−1) at 2.26 eV.", "At a charge of −1, it has 8 O at 2.40 to 2.74 Å, where Bi had 8 O at 2.32 to 2.66 Å. At a charge of +1, it has 8 O at 2.13 to 2.52 Å, where Bi had 8 O at 2.32 to 2.66 Å.", "The remaining notes are on the crystal's structure and ground state.", "Without spin–orbit coupling, a wide gap in r²SCAN of an oxide of Bi is typically within about 10% of the measured edge of absorption."], "on_the_method": {"known_error": "Twenty donors' levels were 0.13 eV from measured ones on average, but the eight deeper than 0.1 eV were 0.3 off and the worst 1.2."}}, "run_times": {"this_property": ["Our DFT code, r²SCAN single point, 2 runs (18 atoms): 10 s (36 k-points) and 22 s (160 k-points) on 4 vCPUs (AMD EPYC).", "Our DFT code, HSE06 single point with band energies (18 atoms, 36 k-points, bands at 3 k-points): 70 s on 16 vCPUs (AMD EPYC).", "Our DFT code, r²SCAN single point with band energies (18 atoms, 72 k-points, bands at 4 k-points): 17 s on 4 vCPUs (AMD EPYC).", "Our DFT code, r²SCAN DFPT Γ-point phonons, permittivity and Born charges with their ground state (18 atoms, 75 k-points, further k-points of its own for the field's response): 56 s on 16 vCPUs (AMD EPYC).", "pydefect, finite-size charge corrections, 10 runs: 2 to 3 s each on 4 vCPUs (AMD EPYC), summing to 21 s.", "Its runs, timed or not, include those on the perfect crystal, and the semilocal search for the defect's structures."]}}